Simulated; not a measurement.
{"formula": "MnRh5Pt2", "space_group": "I4/mmm", "property": "magnetocrystalline anisotropy and orbital moments", "method": {"name": "r²SCAN with spin–orbit coupling, in the projected form, by second variation, summed by tetrahedra", "program": "dft", "known_error": "On 20 ferromagnetic metals in our tests, given their measured structures and orders, it had the measured easy direction for 16 and the anisotropy constant within a factor of two for 10, but another order can reverse its sign. r²SCAN has no unique form for spins that can tilt. On 60 random magnets with small cells, in the DFT code but with smearing, older PAW data and coarser k-meshes, the spin–orbit part in its multicollinear form, which we trust less, differed from the projected form's by a median of 21%, and had the other sign for 6. In the projected form, second variation came within 10% of self-consistent runs for 56 of the 58 of those that had both."}, "notes": ["In the calculated order, spins are opposed in half of the Mn–Mn pairs at 3.83 Å and in all at 5.42 Å. The real crystal's pattern can be another.", "With so heavy an element, second variation can be a third off a self-consistent result.", "The anisotropy is for 0 K, and includes the dipolar energy. We haven't tested the orbital moments against measurements.", "An element's sites are numbered as they come in the structure.", "The remaining notes are on the crystal's structure and ground state.", "r²SCAN can give a metal moments that are too large, or that the real one lacks, and can choose the wrong order."], "caution": "The crystal's structure or ground state is in some doubt; see the notes after the results.", "values": {"anisotropy_constant_MJ_per_m3": 0.22, "anisotropy_energy_meV_per_magnetic_atom": 0.15, "easy_axis": "[0 1 −0.17]", "hard_axis": "[0 1 0.36]", "direction_is_clear_of_the_k_point_error": true, "orbital_moments_μB": {"spins along [0 1 −0.17]": {"Mn": 0.019, "Rh2": 0.009}, "spins along a": {"Mn": 0.022, "Rh2": 0.006}}}, "structure": {"cell": {"a": 3.831, "c": 15.361}, "sites": [["Mn", "2a", 0, 0, 0], ["Rh", "2b", 0, 0, 0.5], ["Rh", "8g", 0, 0.5, 0.1208], ["Pt", "4e", 0, 0, 0.2511]], "relaxed_in": "r²SCAN", "starting_structure": "a calculated one from the Alexandria database"}, "ground_state": {"method": "r²SCAN", "program": "dft", "energy_above_hull_meV_per_atom": 91, "magnetic_order": "antiferromagnetic", "kind_of_order_is_decided_in_this_method": false}, "notes_on_the_results": {"notes": ["Spin–orbit coupling is added to the collinear state by second variation. In r²SCAN the spin moments within atomic spheres are Mn ±3.65; Rh2 ±0.07 and ±0.03 μB.", "The easiest direction is [0 1 −0.17]. Spins along a cost 0.154 meV per magnetic atom more, and along [0 1 0.36], the hardest, 0.528. The barrier between the first two is K = 0.219 MJ/m³, to within about 0.076 from the k-points and how they are summed. The order has less symmetry than the crystal, and this is for the domain whose spins are reversed by the shortest step along b and kept by that along a.", "In meV per magnetic atom, the energy along a less that along [0 1 −0.17] is made of +0.166 from spin–orbit coupling in second variation with smearing, +0.044 from removing the smearing and −0.056 from the dipolar fields between the atoms (without a sample's shape). Half the change in each element's spin–orbit energy is Mn +0.123, Rh +0.090, Pt +0.049. That splits what two elements cause together equally between them, and would add up to the first part if second order were exact. Here the shares add up to +0.262, which is far from it, so they are at best a rough guide to which element causes the anisotropy.", "Orbital moments are means over a site's atoms, projected on orthogonalised (Löwdin) atomic orbitals, in second variation, and positive where parallel to the atom's spin.", "The dipolar part is summed over the spin density of the run without spin–orbit coupling. It leaves out each atom's field on itself, taking an atom to be all the points that lie nearest to it.", "In its projected form, r²SCAN sees the spin density only along the direction that is being tested, so a tilt of the spins away from that direction has no exchange field.", "The finest k-mesh has 5,400 points. The directions' energies are summed on it by tetrahedra, which have no smearing but converge more slowly with the k-mesh. The density, the spin and orbital moments and the elements' shares have a Gaussian smearing of 0.1 eV. The PAW data and the cutoff, of 627 eV, are the defaults of the DFT code.", "The remaining notes are on the crystal's structure and ground state.", "The magnetic order is undecided, since the lowest states are too close to rank with confidence."]}, "run_times": {"this_property": ["r²SCAN single point (16 atoms, 200 k-points, spin-polarised): 2.2 min on 8 vCPUs (Intel Xeon).", "NumPy and SciPy, dipolar sum over the spin density: 8 s on 8 vCPUs (Intel Xeon).", "r²SCAN single point with force-theorem magnetic anisotropy, continued from the converged state, 2 runs (16 atoms, 200 k-points, spin-polarised): 20 min (1,600-point k-mesh for the non-self-consistent bands) and 48 min (5,400-point k-mesh for the non-self-consistent bands) on 8 vCPUs (Intel Xeon).", "Together these used 9.4 vCPU-hours."]}}